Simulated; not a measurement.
{"formula": "YC2", "space_group": "I4/mmm", "property": "dilute substitutional solute", "of": {"solute": "Al"}, "method": {"name": "r²SCAN supercell, relaxed in a fixed cell and corrected for its strain", "program": "dft", "known_error": "In pure non-magnetic metals, plain r²SCAN missed 22 measured heats of solution by 0.13 eV on average and up to 0.5, 32 changes of volume by 0.6 Å³ and up to 3.8, with transition metals' the worst, and 18 bindings with a vacancy by 0.07 eV and up to 0.2, and all three heats at saturation were 0.3 to 0.7 eV too high; no compound was checked."}, "notes": ["One atom of Al took the place of one of C or Y in a supercell of 48 atoms that repeats every 9.6 Å, and the atoms were relaxed in the fixed cell. Each of two unlike sites was calculated.", "Only the kinds of vacancy beside the solute were calculated, and the host's commonest may be another.", "The remaining notes are on the crystal's structure and ground state.", "A real form can lie above another if it is made at high pressure or temperature. DFT can also misrank two forms, as r²SCAN puts rutile above anatase, and hcp Co above bcc."], "caution": "The crystal's structure or ground state is in some doubt; see the notes after the results.", "values": {"replaces": "C", "heat_of_solution_from_its_element_eV": 2.05, "chemical_potential_of_the_replaced_atom_for_that_heat_from_its_element_eV": 0.0, "heat_of_solution_at_saturation_eV": 2.64, "change_of_volume_Å3_per_solute_atom": 8.4, "strongest_binding_with_a_neighbouring_vacancy_eV": 0.24, "that_vacancy_is_of": "C"}, "structure": {"cell": {"a": 3.676, "c": 6.186}, "sites": [["Y", "2a", 0, 0, 0], ["C", "4e", 0, 0, 0.3955]], "relaxed_in": "r²SCAN", "starting_structure": "a measured one from the Crystallography Open Database"}, "ground_state": {"method": "r²SCAN", "program": "dft", "energy_above_hull_meV_per_atom": 53, "magnetic_order": "none"}, "notes_on_the_results": {"notes": ["Its heat of solution on C is 2.05 eV, counted from fcc Al (space group Fm-3m). By these energies the host lies above a mixture of other phases, and so can't grow in equilibrium. The conditions that those would set stand in for its growth, with a chemical potential, counted from the element at 0 K, of 0.00 eV for C. The heat would be 3.12 eV on Y. At saturation the heat on C is 2.64 eV, with chemical potentials, counted from the elements at 0 K, of −0.60 eV for Al and 0.00 eV for C, in equilibrium with elemental C, solid Y₄C₇ from the Materials Project and solid YAl₃C₃ from the Materials Project. The higher the heat at saturation, the less dissolves. The host lies 53 meV per atom above its competing phases of other formulas, and is taken as level with them for the chemical potentials, which is a convention: setting them by the host and some of those phases could move a heat by many times that much.", "With the Al on C, relaxing moves the nearest atom, C, by 0.25 Å inwards. The Al ends 0.93 Å off the site, and as nearest neighbours has 3 C at 1.83 to 2.00 Å. By the cell's stress and the host's bulk modulus, each atom of Al would swell the crystal by 8.4 Å³, or 60% of a mean atom's volume. For the fixed cell's strain, 0.03 eV has been taken off its energy there. For a large misfit, larger cells changed the heats by up to 0.2 eV in our three tests, and may change them by more. This state has no moments, and no run started with one on the solute.", "On Y the Al would change the volume by −4.1 Å³, ends 0.66 Å off the site, and has 4 C at 1.96 to 2.14 Å.", "Its binding energy with a vacancy of C at 1.29 Å is 0.24 eV, so they attract. There the Al, which is on C, moves 0.65 Å towards the empty site, which is 50% of the way. That is counted from the solute and the vacancy in cells of their own, with every cell corrected for its strain.", "No site between the atoms was calculated. Each cell was relaxed again after the Al, or a lone vacancy's neighbour, had been pushed 0.3 Å off its place, so that no symmetry could hold it. That lowered the cell's energy by 0.21 eV for the lone Al on C and 0.34 eV for the lone Al on Y, and the results above are for those forms. A lower form may still have been missed. Zero-point motion and the entropy of vibrations are left out.", "The remaining notes are on the crystal's structure and ground state.", "Another structure of this formula, one from OQMD in space group C2/m, lies 20 meV per atom below the crystal."]}, "run_times": {"this_property": ["Choice of a supercell: 2 s on 16 vCPUs (AMD EPYC).", "r²SCAN single point (3 atoms, 3,456 k-points): 6 s on 4 vCPUs (AMD EPYC).", "r²SCAN single point, 2 runs (3 atoms, 3,456 k-points): 8 to 9 s each on 4 vCPUs (AMD EPYC).", "r²SCAN single point, 6 runs (6×6×6 k-mesh): from 14 s to 2.5 min (both of those: 48 atoms) on 16 vCPUs (AMD EPYC), summing to 5.7 min.", "r²SCAN relaxation in a fixed cell, 13 runs (3×3×3 k-mesh): from 8 s (48 atoms, 6 steps) to 42 s (48 atoms, 9 steps) on 16 vCPUs, summing to 5.1 min.", "r²SCAN relaxation in a fixed cell (47 atoms, 3×3×3 k-mesh, 7 steps): 21 s on 16 vCPUs (AMD EPYC).", "Together these used 3.0 vCPU-hours.", "Its runs, timed or not, include those on the perfect crystal, but not any shared ones behind its elements' energies and its competing phases."]}}